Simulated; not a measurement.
{"formula": "LaPdAuSn", "space_group": "P6_3mc", "property": "optical response and colour of a metal", "method": {"name": "r²SCAN", "program": "dft", "known_error": "In our tests on 21 metals, its reflectance near 633 nm missed the measured one by 4 percentage points in the median, but by 19 to 28 in copper, TiN and AuAl₂, and in an earlier test by 38 in VN."}, "notes": ["The spectrum is that of independent particles, without local fields or spin–orbit coupling. The free electrons' damping isn't calculated, but taken as 0.1 eV. The transitions between bands are smeared by 0.1 eV, and their lifetimes, which would smooth peaks and dips, are left out.", "A reflectance is a flat surface's at normal incidence, and the colour is that of its mirror reflection in daylight. They and ε are means over polarisations. The film is free-standing and has that mean ε, and the sunlight is AM1.5G. The sphere is far smaller than the wavelength, and a value for a range is a mean over photon energy. The dip is the lowest clear local minimum from 390 to 750 nm, and its place is only rough.", "r²SCAN puts the filled d bands of Au too high, so any transitions from them begin too low, in a true metal by some tenths of an eV. r²SCAN misplaces the f levels of La, so the transitions from or to them are unreliable.", "The lowest plasmon is taken as the first energy at which ε₁ rises through zero with an ε₂ under 2, or under 5 if that zero is sharp. The strongest peak of energy loss can lie far higher. Over 8 eV ε₁ often grazes zero, so the plasmon can be many eV wide, and another zero could have counted. Its energy hasn't been tested against measurement."], "structure": {"cell": {"a": 4.709, "c": 9.591}, "sites": [["La", "2b", "1/3", "2/3", 0], ["Pd", "2b", "1/3", "2/3", 0.3363], ["Au", "2b", "1/3", "2/3", 0.663], ["Sn", "2a", 0, 0, 0.2659]], "relaxed_in": "r²SCAN", "starting_structure": "a calculated one from the Open Quantum Materials Database"}, "values": {"unscreened_plasma_energy_of_free_electrons_eV": 4.43, "least_unscreened_plasma_energy_over_polarisations_eV": 3.22, "polarisation_of_plasmon_and_onset": "across c", "lowest_plasmon_eV": 11.82, "interband_onset_eV": null, "reflectance_percent": {"450 nm": 37, "550 nm": 42, "633 nm": 43, "650 nm": 43}, "permittivity_at_633_nm": {"ε1": 0.31, "ε2": 12}, "dip_in_reflectance": {"wavelength_nm": 490, "reflectance_percent": 36}, "interband_ε2": {"0.5 eV": 85, "0.75 eV": 32, "1 eV": 16, "1.25 eV": 9.9, "1.5 eV": 10, "2 eV": 11, "3 eV": 11, "5 eV": 8.9}, "colour_CIELAB": {"L*": 70, "a*": 3, "b*": 5, "C*": 6}, "sunlight_absorbed_by_an_opaque_piece_percent": 44, "daylight_through_a_10_nm_film_percent": 40, "width_of_hyperbolic_range_eV": 0.0, "absorption_of_a_small_sphere_in_water_um2_per_um3": {"400 to 700 nm": 19, "700 to 1350 nm": 9.3}, "mean_interband_ε2_from_800_to_2500_nm": 25}, "ground_state": {"method": "r²SCAN", "program": "dft", "energy_above_hull_meV_per_atom": 65, "magnetic_order": "none"}, "notes_on_the_results": {"notes": ["The free electrons' plasma energy is 4.43 eV (4.9 across c and 3.2 along c). The plasmon is given for light polarised across c, where the crystal conducts best. That polarisation's ε₁ first rises through zero at 1.89 eV, but with an ε₂ of 8.3 that is too damped to count as a plasmon. The lowest zero that is sharp, or has little loss, is the plasmon at 11.82 eV.", "Up to 8 eV, the mean ε₂ of the transitions between bands has a local peak of 12 at 3.2 eV. For light polarised across c, the ε₂ of the transitions between bands is already over 1 at 0.3 eV, the lowest energy that is looked at, so no onset is given. A clear window, in which it stays under 1 just above the plasmon, is looked for only where the plasmon lies under 5 eV.", "At 633 nm, by axis, ε is 1.2 + 9.1i across c and −1.4 + 17i along c. Depending on the polarisation, it reflects 38% across c and 52% along c, a contrast of 14 points.", "The absorption of a small sphere of it in water has no strong, clear peak between 0.5 and 5 eV, but rises to 48 μm² per μm³ by 5 eV. The sphere's plasmon needs ε₁ near −3.5 and a small ε₂.", "From 3.61 eV to 4.55 eV, ε₁ is negative for one polarisation and positive for another, and that is the widest of several such stretches. But to count as hyperbolic it has to be larger in size than ε₂ in both, and no such range is 0.05 eV wide. Within that stretch it comes nearest at 4.00 eV, where ε is 1.3 + 9.4i across c and −1.6 + 8.4i along c."]}, "run_times": {"this_property": ["r²SCAN single point with independent-particle optics (8 atoms, 405 k-points, 150 bands, k·p interpolation between the k-points): 2.4 min on 4 vCPUs (Intel Xeon)."]}}